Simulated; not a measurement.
{"formula": "Er2Co(SO4)2(TeO3)2", "space_group": "P-1", "property": "Bader charges", "method": {"name": "r²SCAN+U (U = 2.3 eV on Co), with Bader's analysis of the density", "program": "our DFT code", "known_error": "In our tests on ten compounds of lanthanides with 4f in the core, our DFT code's charge on the lanthanide was 0.03 to 0.08 e higher than VASP's, and no other element's differed by more."}, "notes": ["Sites are numbered by element in the order of the structure's list, and are given only where an element's atoms differ by 0.05 e or more.", "A Bader charge is not an oxidation state: in a salt it's usually smaller, and in an alloy it also counts how the atoms share the space.", "Our own script averages the atoms' charges, and gives any maximum of the density on a bond between two like atoms of a non-metal or metalloid to those atoms.", "The values leave out spin–orbit coupling.", "The remaining notes are on the crystal's structure and ground state.", "Er is calculated as trivalent, with its 4f electrons held in the core, so their moment and levels are left out. Its PAW file is pslibrary's, regenerated with an added f projector that was set by agreement with VASP.", "VASP's runs for spin–orbit coupling didn't start from the ground state's filling of the orbitals, and with a U they may have ended in others.", "In our tests on oxides, the gap in r²SCAN with a U missed measured ones by 0.5 eV on average, and was about as often too wide as too narrow.", "The ground state's values with spin–orbit coupling are our DFT code's without it, plus the changes that VASP finds in r²SCAN+U, since our DFT code can't add it with our PAW files that hold 4f electrons in the core.", "r²SCAN+U can choose the wrong magnetic order, or give one to a crystal that really has none."], "caution": "The crystal's structure or ground state is in some doubt; see the notes after the results.", "structure": {"cell": {"a": 5.228, "b": 7.756, "c": 8.041, "alpha": 64.59, "beta": 72.86, "gamma": 85.71}, "sites": [["Er", "2i", 0.0779, 0.2517, 0.5186], ["Co", "1a", 0, 0, 0], ["Te", "2i", 0.4856, 0.7243, 0.1637], ["S", "2i", 0.2369, 0.7555, 0.7469], ["O", "2i", 0.0978, 0.5939, 0.7522], ["O", "2i", 0.1331, 0.7735, 0.9295], ["O", "2i", 0.179, 0.9269, 0.5849], ["O", "2i", 0.2474, 0.5585, 0.3983], ["O", "2i", 0.2516, 0.9215, 0.1723], ["O", "2i", 0.2746, 0.1957, 0.7458], ["O", "2i", 0.4728, 0.2692, 0.2893]], "relaxed_in": "r²SCAN+U (U = 2.3 eV on Co)", "starting_structure": "a calculated one from the Materials Project"}, "values": {"mean_charges_e": {"Er": 2.32, "Co": 1.44, "Te": 2.41, "S": 4.1, "O": -1.36}, "charges_of_unlike_sites_e": {"O1": -1.42, "O2": -1.42, "O3": -1.44, "O4": -1.28, "O5": -1.27, "O6": -1.28, "O7": -1.44}, "mean_basin_volumes_Å3": {"Er": 12.4, "Co": 8.8, "Te": 19.0, "S": 3.5, "O": 14.4}}, "ground_state": {"method": "r²SCAN+U", "program": "our DFT code", "energy_above_hull_meV_per_atom": 0, "magnetic_order_without_4f_moments": "ferromagnetic", "kind_of_order_is_decided_in_this_method": false}, "notes_on_the_results": {"notes": ["The remaining notes are on the crystal's structure and ground state.", "The magnetic order is undecided, since the lowest states are too close to rank with confidence."]}, "run_times": {"this_property": ["Our DFT code, r²SCAN+U single point with Bader charges (21 atoms, 160 k-points, spin-polarised): 2.1 min on 16 vCPUs (AMD EPYC)."]}}